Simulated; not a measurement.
{"formula": "Ca3Ge2Si2", "space_group": "C2/m", "property": "optical response and colour of a metal", "method": {"name": "r²SCAN", "program": "dft", "known_error": "In our tests on 21 metals, its reflectance near 633 nm missed the measured one by 4 percentage points in the median, but by 19 to 28 in copper, TiN and AuAl₂, and in an earlier test by 38 in VN."}, "notes": ["The spectrum is that of independent particles, without local fields or spin–orbit coupling. The free electrons' damping isn't calculated, but taken as 0.1 eV. The transitions between bands are smeared by 0.1 eV, and their lifetimes, which would smooth peaks and dips, are left out.", "A reflectance is a flat surface's at normal incidence, and the colour is that of its mirror reflection in daylight. They and ε are means over polarisations. The film is free-standing and has that mean ε, and the sunlight is AM1.5G. The sphere is far smaller than the wavelength, and a value for a range is a mean over photon energy. The dip is the lowest clear local minimum from 390 to 750 nm, and its place is only rough.", "The lowest plasmon is taken as the first energy at which ε₁ rises through zero with an ε₂ under 2, or under 5 if that zero is sharp. The strongest peak of energy loss can lie far higher. Over 8 eV ε₁ often grazes zero, so the plasmon can be many eV wide, and another zero could have counted. Its energy hasn't been tested against measurement."], "values": {"unscreened_plasma_energy_of_free_electrons_eV": 2.72, "least_unscreened_plasma_energy_over_polarisations_eV": 1.75, "polarisation_of_plasmon_and_onset": "in the direction in which the crystal conducts best", "lowest_plasmon_eV": 13.78, "interband_onset_eV": null, "reflectance_percent": {"450 nm": 46, "550 nm": 39, "633 nm": 41, "650 nm": 41}, "permittivity_at_633_nm": {"ε1": 7.1, "ε2": 12}, "dip_in_reflectance": {"wavelength_nm": 560, "reflectance_percent": 39}, "interband_ε2": {"0.5 eV": 24, "0.75 eV": 27, "1 eV": 17, "1.25 eV": 12, "1.5 eV": 13, "2 eV": 12, "3 eV": 15, "5 eV": 7.0}, "colour_CIELAB": {"L*": 70, "a*": 3, "b*": -6, "C*": 6}, "sunlight_absorbed_by_an_opaque_piece_percent": 54, "daylight_through_a_10_nm_film_percent": 34, "width_of_hyperbolic_range_eV": 0.29, "absorption_of_a_small_sphere_in_water_um2_per_um3": {"400 to 700 nm": 13, "700 to 1350 nm": 6.5}, "mean_interband_ε2_from_800_to_2500_nm": 18}, "structure": {"cell": {"a": 10.788, "b": 4.414, "c": 7.601, "beta": 116.36}, "sites": [["Ca", "2a", 0, 0, 0], ["Ca", "4i", 0.1785, 0, 0.633], ["Ge", "4i", 0.4749, 0, 0.6587], ["Si", "4i", 0.3015, 0, 0.0665]], "relaxed_in": "r²SCAN", "starting_structure": "a calculated one from the Alexandria database"}, "ground_state": {"method": "r²SCAN", "program": "dft", "energy_above_hull_meV_per_atom": 40, "magnetic_order": "none"}, "notes_on_the_results": {"notes": ["The free electrons' plasma energy is 2.72 eV (3.4 along b, 2.8 at 50° from c and 1.8 at 24° from a). The plasmon is given for light polarised in the direction in which the crystal conducts best. That polarisation's ε₁ first rises through zero at 1.77 eV, but with an ε₂ of 7.5 that is too damped to count as a plasmon. The lowest zero that is sharp, or has little loss, is the plasmon at 13.78 eV.", "Up to 8 eV, the mean ε₂ of the transitions between bands has a local peak of 16 at 2.7 eV. For light polarised in the direction in which the crystal conducts best, the ε₂ of the transitions between bands is already over 1 at 0.3 eV, the lowest energy that is looked at, so no onset is given. A clear window, in which it stays under 1 just above the plasmon, is looked for only where the plasmon lies under 5 eV.", "At 633 nm, by axis, ε is 2.0 + 8.2i along b, 5.1 + 20i at 44° from c and 14 + 8.9i at 17° from a. Depending on the polarisation, the reflectance runs from 35 to 50%, a contrast of 15 points.", "The absorption of a small sphere of it in water has no strong, clear peak between 0.5 and 5 eV, but rises to 71 μm² per μm³ by 5 eV. The sphere's plasmon needs ε₁ near −3.5 and a small ε₂.", "From 1.05 eV to 1.34 eV the crystal is hyperbolic: ε₁ is negative for one polarisation and positive for another, and in both larger in size than ε₂. The loss matters least at 1.20 eV, where ε is −17 + 14i along b and 11 + 7.2i at 15° from a. Its lower end is set by the negative ε₁, and just beyond it ε is −24 + 25i along b. Its upper end is set by the negative ε₁, and just beyond it ε is −9.7 + 9.8i along b."]}, "run_times": {"this_property": ["r²SCAN single point with independent-particle optics (7 atoms, 400 k-points, 200-point k-mesh for the optics, 95 bands, k·p interpolation between the k-points): 80 s on 4 vCPUs (AMD EPYC)."]}}